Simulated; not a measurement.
{"formula": "Ag2GeSiSe4", "space_group": "Pmn2_1", "property": "refractive index and optical absorption", "method": {"name": "r²SCAN+rVV10 by independent particles, moved to HSE06's gap, without excitons, local fields, phonons or spin–orbit coupling", "program": "dft", "known_error": "In our tests on 54 crystals with direct gaps over 1.2 eV, it missed the refractive index measured below the gap by 3% on average, while Abbe numbers were about a quarter too high, and absorption near the edge was often only half the measured."}, "notes": ["The onsets share the error of HSE06's gap. In our tests on 80 compounds of Cu or Ag, HSE06 missed the measured gap by 0.35 eV on average, and was usually too narrow.", "Coordinates of k are in the reciprocal axes of the conventional cell.", "The remaining notes are on the crystal's structure and ground state.", "r²SCAN+rVV10 puts Cu's and Ag's filled d levels too high, so such a compound's gap is typically 0.6 to 1.1 eV too narrow, and can close."], "structure": {"cell": {"a": 9.203, "b": 6.712, "c": 6.356}, "sites": [["Ag", "4b", 0.253, 0.2, 0], ["Ge", "2a", 0, 0.2827, 0.4635], ["Si", "2a", 0, 0.6548, 0.9952], ["Se", "2a", 0, 0.3349, 0.8665], ["Se", "2a", 0, 0.6455, 0.3615], ["Se", "4b", 0.2101, 0.8092, 0.9084]], "relaxed_in": "r²SCAN+rVV10", "starting_structure": "a calculated one from the Alexandria database"}, "values": {"refractive_index_at_long_wavelengths": 2.93, "electronic_permittivity": 8.58, "refractive_index_at_589_nm": 3.61, "refractive_index_at_589_nm_by_polarisation": {"along a": 4.59, "along b": 2.91, "along c": 3.11}, "birefringence_at_long_wavelengths": 0.689, "birefringence_at_589_nm": 1.684, "abbe_number": null, "onset_of_direct_absorption_at_1_per_μm_eV": 2.27, "onset_above_band_gap_eV": 0.34, "onset_of_direct_absorption_at_10_per_μm_eV": 2.32, "direct_absorption_at_589_nm_per_μm": 0, "efficiency_of_an_ideal_solar_cell_0.5_μm_thick_by_direct_absorption_percent": 14.2}, "ground_state": {"method": "r²SCAN+rVV10", "program": "dft", "energy_above_hull_meV_per_atom": 54, "magnetic_order": "none"}, "notes_on_the_results": {"notes": ["Every transition is moved up by 0.53 eV, which makes the least direct gap 2.21 eV, as in HSE06. The band gap in HSE06 is 1.93 eV, and without phonons nothing is absorbed between the two.", "The transition across r²SCAN+rVV10's least direct gap, at the zone-boundary point k = (0, 0.5, 0), is forbidden or nearly so: its Kane energy 2|p|²/m is under 0.01 eV. The first transition at that point whose mean Kane energy is 1 eV or more lies 1.15 eV higher.", "Some polarisation reaches 1 per μm at 2.26 eV, and at 2.41 eV all of them do, a spread of 0.15 eV. By axis, it is first reached at 2.26 eV along a, 2.31 eV along b and 2.41 eV along c.", "Up to 9 eV, the mean ε₂, smoothed by 0.1 eV, has peaks of 9.1 at 2.5 eV and 9.6 at 5.2 eV.", "The mean index rises by 0.2325 from 656 to 486 nm, for an Abbe number of 11.3, which doesn't count, since the crystal absorbs at or near those wavelengths.", "Sunlight (AM1.5G) offers 16.2 mA/cm² above the band gap of 1.93 eV, of which a film 500 nm thick on a mirror, with no reflection at its front, absorbs 9.5 by direct transitions. With only the radiative loss of a perfect absorber with that gap, a film's efficiency would be 14.2%."]}, "run_times": {"this_property": ["HSE06 single point with band energies (16 atoms, 54 k-points, bands at 12 k-points): 87 s on 16 vCPUs (AMD EPYC).", "r²SCAN+rVV10 single point with independent-particle optics (16 atoms, 54 k-points, 192 bands, k·p interpolation between the k-points): 77 s on 4 vCPUs (AMD EPYC).", "r²SCAN+rVV10 single point with independent-particle optics (16 atoms, 54 k-points, 1 k-point for the optics, 28 empty bands): 43 s on 4 vCPUs (AMD EPYC).", "Together these used 31 vCPU-minutes."]}}